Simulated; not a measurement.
{"material": "amorphous SiO₂/largely crystalline HfO₂ with an oxide layer of 75% Pr and 25% P", "family": "dipole layers between amorphous silica and largely crystalline hafnia", "design": {"dopant": "Pr", "codopant": "P", "share": 25}, "added_cations_1e14_per_cm2": {"P": 1.81, "Pr": 5.44}, "method": "Learned potentials made this structure. NEP89 quenched the two films, and PET-MAD relaxed them, and then, with every mass set to 25 u, melted the middle of the stack at 5000 K, held it at 3200 K for 4.5 ps, cooled it to 1400 K in 9 ps and then to 100 K, and relaxed it. r²SCAN in our DFT code at 500 eV (PAW, Γ point, dipole correction) then relaxed it for up to 12 steps, towards 0.12 eV/Å. Atoms tagged 0 stayed where the potentials put them, and those tagged 2 moved as one body. The undoped stacks' and crystalline oxides' values were calculated beforehand in our DFT code, with the same PAW files. A threshold shift is the vacuum step of a blank, which is the same stack with a layer of HfO₂, less this stack's. The learned potential is poor for open 4f shells, so it melted La in place of Pr, and only the DFT relaxation tells the two apart. There Pr is trivalent, with its 4f electrons held in the core, so their levels are left out of the gap. In trials with P alone, no chain of bonds joined the silica to the hafnia in 3 of 16 cells. The shift of such a cell is that of two separate faces with the oxide between them, and not of a bonded gate stack.", "check_against_measurements": "This method missed its check: for six elements, differences between mean shifts were 0.32 V off, where 0.25 was allowed and predicting no change gives 0.44. That supports a large change's direction, and not its size. The other quantities are unchecked. No measured shift was compared for P. No measured shift was compared for Pr.", "limits": "There is no silicon channel, gate metal or fixed charge, and the layer was put at the interface by hand. The potentials have no explicit long-range electrostatics. PET-MAD's energies favour large dipoles more than r²SCAN's do, so it probably exaggerates differences between layers. The slab's free faces can set its gap. The melt's height is fixed by an assumed volume for each oxide, which the added thickness mostly repeats.", "note": "This is one small glass. Its step scatters from glass to glass by 0.6 to 1.2 V, depending on the layer, so only the mean of many is a prediction. A state's shares are as our DFT code divides it among the atoms, and another division would give other shares.", "caution": "Some of these results are doubtful; see the notes after them.", "zero_of_the_shifts": "The blank only adds HfO₂ to HfO₂, which should shift nothing, yet its vacuum step lies 0.26 ± 0.05 V from that of the stack with no layer, for an unknown cause. So the zero of these shifts is unsure by about that much, and those from the blank were mostly more negative than the measured ones.", "threshold_shift_of_all_cells_V": {"mean": -0.484, "standard_error": 0.085, "cells": 127, "mean_from_the_stack_with_no_layer": -0.223}, "r2SCAN": {"vacuum_step_hafnia_less_silica_eV": -0.823, "slab_gap_eV": 4.521, "highest_filled_state_shares": {"Si": 0.0, "O": 0.95, "Hf": 0.04, "Pr": 0.0, "P": 0.0}, "lowest_empty_state_shares": {"Si": 0.0, "O": 0.4, "Hf": 0.59, "Pr": 0.01, "P": 0.0}, "threshold_shift_V": -0.424, "largest_force_left_eV_per_angstrom": 0.089, "dopants": {"P": {"effective_coordination_number": 3.97, "oxygen_bond_angstrom": 1.54, "share_of_its_oxygens_on_Si": 0.0, "share_of_its_oxygens_on_Hf": 0.62}, "Pr": {"effective_coordination_number": 5.66, "oxygen_bond_angstrom": 2.43, "share_of_its_oxygens_on_Si": 0.21, "share_of_its_oxygens_on_Hf": 0.64}}, "Si_O_Si_bridges": 46, "oxygens_on_one_Si": 4, "O_O_bonds": 0}, "structure_from_the_learned_potentials": {"cell_angstrom": [10.5, 10.5, 30.0], "elements": "Si O O O O O O Si O Si O O Si O Si Si O O O O O O O Si O Si Si Si O Si O O Si O Si O O O Si Si O O O O O O Si Si O O O O O O Si Si O O O O O Si Si O O O O Si O Si O Si Hf O O Hf O O Hf Hf Hf O O Hf O O Hf O O O O O O Hf Hf O O Hf O O O O O O O O Hf O O Hf O O Hf Hf O O Hf O O O O O O Hf O Hf O O O Hf O O O Hf Hf Hf Hf O O O O O Hf Hf O O O O Pr O O Pr O Pr Pr P O O O O O Pr O P O Pr", "tags": "1110101010101110100110010101011000111110100101100001110011010011010000012111122211122211212122121112111211122212212212112221211112122121212122221111111111111111111111", "positions_angstrom": [[8.277, 3.353, 11.764], [2.698, 10.361, 11.428], [0.425, 4.585, 11.495], [4.388, 4.452, 6.315], [1.916, 1.879, 15.563], [7.135, 4.186, 6.248], [3.12, 5.209, 12.521], [8.097, 5.47, 6.624], [3.231, 0.2, 16.905], [2.338, 1.19, 6.06], [6.284, 1.354, 10.082], [5.652, 2.505, 7.693], [5.72, 7.401, 9.895], [7.102, 6.55, 10.076], [10.059, 5.418, 12.619], [0.326, 8.301, 8.685], [8.397, 9.28, 11.691], [5.387, 7.601, 8.293], [7.51, 8.94, 7.226], [6.288, 0.078, 12.475], [4.513, 6.969, 13.656], [2.685, 3.723, 8.028], [7.8, 0.941, 7.817], [0.559, 3.0, 11.146], [9.202, 10.196, 5.671], [5.992, 1.452, 11.694], [0.176, 9.542, 6.002], [3.763, 6.62, 12.201], [9.549, 5.746, 5.923], [3.047, 1.438, 11.389], [9.546, 6.859, 12.034], [5.148, 8.707, 6.031], [6.307, 1.23, 8.464], [0.181, 9.492, 7.617], [1.909, 8.973, 11.21], [4.454, 1.804, 12.093], [9.598, 8.169, 9.707], [2.654, 7.812, 12.03], [7.363, 5.146, 9.333], [5.132, 10.328, 6.288], [6.984, 2.569, 12.333], [1.743, 5.409, 6.088], [5.978, 4.854, 8.529], [4.598, 6.649, 10.795], [0.517, 6.892, 7.894], [3.344, 1.834, 9.839], [5.942, 7.354, 14.423], [0.481, 6.482, 6.32], [0.49, 7.967, 5.535], [2.345, 2.781, 5.602], [3.814, 0.568, 5.742], [6.005, 8.798, 10.663], [1.639, 8.622, 9.641], [9.581, 2.399, 11.514], [2.765, 4.144, 6.457], [6.256, 7.944, 6.962], [7.825, 4.011, 10.36], [6.761, 8.045, 13.188], [8.501, 5.274, 8.199], [1.916, 9.85, 14.926], [6.557, 0.323, 5.625], [7.849, 10.387, 6.556], [6.833, 9.14, 12.026], [0.425, 9.044, 11.91], [1.267, 0.123, 5.43], [0.897, 2.685, 9.596], [5.297, 0.058, 7.913], [2.272, 2.344, 8.773], [1.971, 1.234, 7.643], [5.749, 4.013, 7.139], [7.004, 6.656, 6.344], [9.589, 8.302, 11.314], [10.0, 2.232, 24.135], [7.185, 0.447, 20.895], [7.054, 5.302, 18.595], [0.715, 5.549, 20.494], [1.885, 2.102, 18.732], [3.602, 3.981, 24.561], [2.16, 7.48, 23.04], [4.751, 5.73, 24.127], [5.812, 5.699, 20.33], [1.919, 9.218, 19.008], [7.297, 2.263, 18.951], [9.998, 5.732, 24.143], [6.0, 5.73, 22.542], [6.042, 0.479, 24.509], [0.382, 5.807, 17.257], [4.749, 3.912, 20.288], [8.851, 7.483, 24.57], [1.943, 0.52, 20.865], [8.854, 0.488, 24.569], [4.604, 0.456, 20.675], [8.852, 3.98, 24.565], [4.749, 9.227, 24.133], [0.573, 9.372, 20.458], [0.75, 9.225, 22.558], [9.352, 2.017, 15.639], [0.662, 2.238, 20.411], [6.672, 6.006, 14.941], [0.793, 3.983, 24.508], [4.395, 9.156, 18.8], [9.612, 7.22, 16.563], [9.937, 3.906, 20.604], [3.278, 9.228, 22.746], [4.472, 7.518, 20.845], [1.834, 5.925, 18.789], [3.196, 0.432, 19.136], [8.53, 2.233, 22.746], [0.794, 0.482, 24.508], [7.416, 7.482, 23.036], [4.683, 1.777, 18.558], [3.602, 7.48, 24.56], [10.001, 9.231, 24.145], [8.5, 3.951, 19.176], [8.529, 9.234, 22.758], [3.274, 5.73, 22.744], [8.472, 0.429, 19.252], [0.757, 2.231, 22.552], [4.517, 6.112, 18.736], [9.935, 0.594, 20.714], [0.748, 5.735, 22.556], [3.281, 2.229, 22.751], [6.043, 3.987, 24.508], [5.788, 2.187, 20.355], [3.603, 0.478, 24.564], [5.745, 9.201, 20.461], [1.456, 4.115, 16.741], [7.218, 4.058, 20.896], [1.93, 3.963, 20.87], [7.416, 0.483, 23.041], [1.621, 7.46, 20.882], [8.528, 5.733, 22.755], [6.042, 7.476, 24.504], [3.199, 7.529, 19.328], [7.413, 3.983, 23.036], [0.324, 2.453, 16.982], [4.749, 2.23, 24.14], [9.479, 9.052, 19.329], [6.003, 2.236, 22.557], [7.057, 7.453, 20.696], [0.792, 7.482, 24.518], [6.003, 9.226, 22.551], [2.164, 3.98, 23.035], [2.166, 0.479, 23.037], [9.405, 4.214, 17.25], [8.704, 4.493, 12.847], [9.797, 2.119, 18.75], [6.88, 9.558, 18.786], [3.547, 3.956, 18.218], [1.705, 6.701, 15.994], [1.792, 2.299, 11.982], [8.056, 7.518, 18.239], [8.326, 0.196, 17.127], [2.691, 4.929, 14.726], [0.234, 8.181, 14.797], [8.461, 0.738, 15.661], [0.704, 0.332, 16.934], [0.374, 5.717, 13.95], [4.635, 4.098, 16.117], [7.025, 1.293, 15.377], [5.801, 8.402, 15.647], [6.821, 4.053, 15.907], [9.758, 6.019, 19.146], [1.958, 0.398, 16.02], [8.979, 10.117, 14.796], [5.647, 10.317, 16.805]]}, "structure_after_r2SCAN": {"cell_angstrom": [10.5, 10.5, 30.0], "elements": "Si O O O O O O Si O Si O O Si O Si Si O O O O O O O Si O Si Si Si O Si O O Si O Si O O O Si Si O O O O O O Si Si O O O O O O Si Si O O O O O Si Si O O O O Si O Si O Si Hf O O Hf O O Hf Hf Hf O O Hf O O Hf O O O O O O Hf Hf O O Hf O O O O O O O O Hf O O Hf O O Hf Hf O O Hf O O O O O O Hf O Hf O O O Hf O O O Hf Hf Hf Hf O O O O O Hf Hf O O O O Pr O O Pr O Pr Pr P O O O O O Pr O P O Pr", "tags": "1110101010101110100110010101011000111110100101100001110011010011010000012111122211122211212122121112111211122212212212112221211112122121212122221111111111111111111111", "positions_angstrom": [[8.239, 3.296, 11.738], [2.589, 10.394, 11.388], [0.308, 4.574, 11.462], [4.388, 4.452, 6.315], [1.738, 1.741, 15.038], [7.135, 4.186, 6.248], [2.944, 5.184, 12.302], [8.097, 5.47, 6.624], [3.004, -0.01, 16.322], [2.338, 1.19, 6.06], [6.267, 1.348, 10.078], [5.652, 2.505, 7.693], [5.698, 7.368, 9.871], [7.101, 6.551, 10.072], [9.952, 5.377, 12.612], [0.326, 8.301, 8.685], [8.31, 9.219, 11.546], [5.387, 7.601, 8.293], [7.51, 8.94, 7.226], [6.223, 0.021, 12.419], [4.428, 6.8, 13.54], [2.685, 3.723, 8.028], [7.8, 0.941, 7.817], [0.509, 2.994, 11.112], [9.202, 10.196, 5.671], [5.94, 1.415, 11.683], [0.176, 9.542, 6.002], [3.685, 6.55, 12.049], [9.549, 5.746, 5.923], [2.994, 1.452, 11.386], [9.421, 6.813, 12.022], [5.148, 8.707, 6.031], [6.307, 1.23, 8.464], [0.181, 9.492, 7.617], [1.863, 8.978, 11.202], [4.41, 1.769, 12.104], [9.573, 8.1, 9.656], [2.693, 7.834, 11.938], [7.362, 5.142, 9.334], [5.132, 10.328, 6.288], [6.941, 2.528, 12.324], [1.743, 5.409, 6.088], [5.978, 4.854, 8.529], [4.579, 6.553, 10.697], [0.517, 6.892, 7.894], [3.341, 1.854, 9.845], [5.908, 7.13, 14.242], [0.481, 6.482, 6.32], [0.49, 7.967, 5.535], [2.345, 2.781, 5.602], [3.814, 0.568, 5.742], [5.9, 8.789, 10.6], [1.617, 8.644, 9.628], [9.539, 2.35, 11.461], [2.765, 4.144, 6.457], [6.256, 7.944, 6.962], [7.791, 3.99, 10.351], [6.639, 7.941, 13.035], [8.501, 5.274, 8.199], [1.921, 9.777, 14.199], [6.557, 0.323, 5.625], [7.849, 10.387, 6.556], [6.764, 9.093, 11.944], [0.358, 8.933, 11.878], [1.267, 0.123, 5.43], [0.879, 2.684, 9.567], [5.297, 0.058, 7.913], [2.272, 2.344, 8.773], [1.971, 1.234, 7.643], [5.749, 4.013, 7.139], [7.004, 6.656, 6.344], [9.509, 8.228, 11.253], [9.665, 1.965, 23.499], [6.864, 0.219, 20.281], [6.744, 5.017, 17.935], [0.373, 5.272, 19.876], [1.554, 1.814, 18.068], [3.267, 3.714, 23.926], [1.825, 7.212, 22.404], [4.416, 5.462, 23.492], [5.476, 5.431, 19.679], [1.564, 8.975, 18.357], [6.985, 2.014, 18.295], [9.663, 5.464, 23.507], [5.665, 5.463, 21.907], [5.707, 0.212, 23.873], [0.059, 5.637, 16.664], [4.442, 3.638, 19.699], [8.515, 7.215, 23.934], [1.617, 0.255, 20.231], [8.519, 0.221, 23.934], [4.275, 0.178, 20.072], [8.516, 3.713, 23.929], [4.414, 8.959, 23.497], [0.235, 9.084, 19.82], [0.415, 8.957, 21.922], [9.086, 1.781, 15.058], [0.345, 1.967, 19.785], [6.648, 5.765, 14.607], [0.458, 3.716, 23.872], [4.058, 8.901, 18.172], [9.319, 7.086, 16.06], [9.611, 3.621, 20.013], [2.943, 8.961, 22.11], [4.095, 7.245, 20.173], [1.517, 5.576, 18.234], [2.872, 0.145, 18.537], [8.194, 1.965, 22.11], [0.459, 0.214, 23.872], [7.08, 7.214, 22.4], [4.386, 1.498, 17.971], [3.267, 7.212, 23.924], [9.666, 8.963, 23.509], [8.212, 3.702, 18.572], [8.193, 8.966, 22.123], [2.939, 5.462, 22.108], [8.175, 0.168, 18.671], [0.422, 1.963, 21.916], [4.19, 5.831, 18.093], [9.621, 0.328, 20.104], [0.413, 5.467, 21.92], [2.946, 1.961, 22.115], [5.708, 3.719, 23.872], [5.491, 1.911, 19.734], [3.268, 0.21, 23.928], [5.379, 8.909, 19.842], [1.179, 3.952, 16.147], [6.906, 3.798, 20.255], [1.602, 3.674, 20.235], [7.081, 0.215, 22.406], [1.282, 7.2, 20.231], [8.192, 5.465, 22.119], [5.707, 7.209, 23.868], [2.839, 7.242, 18.62], [7.078, 3.715, 22.4], [0.082, 2.252, 16.371], [4.414, 1.962, 23.504], [9.122, 8.778, 18.73], [5.668, 1.969, 21.922], [6.702, 7.177, 20.035], [0.457, 7.214, 23.882], [5.668, 8.958, 21.915], [1.829, 3.712, 22.399], [1.83, 0.211, 22.401], [9.107, 3.945, 16.621], [8.638, 4.413, 12.849], [9.505, 1.863, 18.12], [6.549, 9.342, 18.208], [3.211, 3.641, 17.696], [1.582, 6.798, 15.873], [1.746, 2.329, 11.956], [7.62, 7.277, 17.553], [8.088, -0.054, 16.567], [2.68, 5.084, 14.557], [0.089, 8.277, 14.575], [8.178, 0.526, 15.124], [0.47, 0.002, 16.11], [0.253, 5.699, 13.946], [4.404, 3.885, 15.698], [6.737, 1.109, 14.927], [5.836, 8.059, 15.562], [6.657, 3.742, 15.478], [9.42, 5.724, 18.516], [1.814, 0.241, 15.356], [8.657, 9.917, 14.227], [5.393, 10.172, 16.356]]}, "notes_on_the_results": {"known_limit": "Where our DFT code holds a lanthanide's 4f shell in the core, it uses pslibrary's PAW files with an added f projector. That projector was set by agreement with VASP, so a repeat in VASP isn't wholly independent. "}, "run_times": ["melt and quench of 2 cells with the learned potential PET-MAD, 64 runs (166 atoms): 2,110 to 5,185 s each on 4 vCPUs (AMD EPYC, Intel Xeon).", "r²SCAN relaxation in our DFT code, 127 runs (166 atoms): 153 to 1,042 s each on 16 vCPUs (AMD EPYC, Intel Xeon).", "HSE06 single point in our DFT code, 4 runs (166 atoms): 473 to 722 s each on 16 vCPUs (AMD EPYC)."]}